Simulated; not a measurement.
{"formula": "KNiF3", "space_group": "Pm-3m", "property": "vacancy", "of": {"defect": "Ni vacancy", "charge": 0}, "method": {"name": "r²SCAN+U (U = 2.4 eV on Ni) supercell, relaxed in a fixed cell", "program": "dft", "known_error": ""}, "notes": ["It is in an antiferromagnetic supercell of 80 atoms that repeats every 11.4 Å.", "With a U, the energy of elemental Ni has a shift that is fitted to measured formation enthalpies.", "In the compound the chemical potential of Ni is at most its element's, and wherever it is lower, the vacancy costs less by as much.", "Only the neutral defect was calculated, though in a crystal with a gap a charged one may cost less.", "The remaining notes are on the crystal's structure and ground state.", "In our tests on five chlorides and bromides, the gap in r²SCAN with a U was up to 1.5 eV too narrow. We have tested no fluoride, whose gap may be several eV too narrow.", "r²SCAN+U can choose the wrong magnetic order, or give one to a crystal that really has none."], "caution": "Some of these results are doubtful; see the notes after them.", "values": {"formation_energy_with_its_atom_put_in_its_element_eV": 6.89, "element_as": "Ni's fitted energy", "change_of_net_moment_muB": 0.0}, "structure": {"cell": {"a": 4.016}, "sites": [["K", "1a", 0, 0, 0], ["Ni", "1b", 0.5, 0.5, 0.5], ["F", "3c", 0, 0.5, 0.5]], "relaxed_in": "r²SCAN+U (U = 2.4 eV on Ni)", "starting_structure": "a measured one from the Crystallography Open Database"}, "ground_state": {"method": "r²SCAN+U", "program": "dft", "energy_above_hull_meV_per_atom": 0, "magnetic_order": "antiferromagnetic"}, "notes_on_the_results": {"notes": ["Those differ slightly, which adds to the error of any difference between the runs, and can by itself fail a check.", "Relaxing moves the nearest atoms: 6 F by 0.17 to 0.33 Å outwards. The only distance that shortens by 0.4 Å or more, to under 3.6 Å, is F–F, from 4.02 to 3.58 Å.", "The crystal's gap in r²SCAN+U is 5.11 eV, and the vacancy leaves 1.1 electrons in it, about 0.3 eV above the valence band, and 1.0 empty states in it, about 0.3 eV above the valence band, and 1.0 empty states in it, about 0.8 eV above the valence band, and 1.0 empty states in it, about 2.2 eV above the valence band, and 1.0 empty states in it, about 3.2 eV above the valence band. Further empty levels lie down to about 0.3 eV under the conduction band, and further filled levels lie up to about 0.3 eV above the valence band.", "If Ni's charge in the crystal is +2, as was assumed, its vacancy leaves two holes. A U can hold them on single atoms, so relaxations were started with them on chosen atoms, and with none chosen. In the lowest, they go partly to 1 Ni at 4.0 Å from the empty site. The moment within that atom's sphere is 0.9 μB, against 1.7 in the crystal. Of the four starts, one ended in that state. The start on 2 Ni at 4.0 Å ended with them on no single atom with a U, 0.02 eV higher. The start on 2 Ni at 5.7 Å ended with them on no single atom with a U, 0.02 eV higher. The start with none chosen ended with them on no single atom with a U, 0.32 eV higher, and with a net moment of 3.9 μB in the cell against the lowest's 0.0. No start put a lone hole on a single anion. Other placements may be lower.", "One Ni lies 8.0 Å away, about as far as the supercell reaches, yet its bond to one F, which is 6.0 Å from the defect, goes from 2.01 to 2.13 Å. So the distortion may be that of the defect and its copies together, and a lone one's may differ. A learned potential (PET-OMat) gave DFT its first guess, and found no other low minimum by pushing the atoms around this vacancy. A further starting structure for DFT had a new bond between two of the vacancy's anions. That gave no clearly lower form. Also relaxed: the same site from a starting structure with bonded anions, 0.03 eV higher (its largest move is F's 0.21 Å).", "The remaining notes are on the crystal's structure and ground state.", "Learned potentials relaxed some other structures of this formula and put them higher, and DFT didn't calculate them, so one may still be lower."]}, "run_times": {"this_property": ["The learned potential PET-OMat, relaxations of a supercell with a vacancy (79 atoms, 1 defect position): 86 s on 16 vCPUs (AMD EPYC).", "r²SCAN+U relaxation in a fixed cell, 7 runs (2×2×2 k-mesh, spin-polarised): from 58 s (80 atoms, 5 steps) to 4.6 min (79 atoms, 10 steps) on 16 vCPUs (AMD EPYC), summing to 14 min.", "r²SCAN+U single point (10 atoms, 4×4×4 k-mesh, spin-polarised): 7 s on 4 vCPUs (AMD EPYC).", "r²SCAN+U relaxation in a fixed cell (79 atoms, 2×2×2 k-mesh, spin-polarised, 5 steps): 4.9 min on 16 vCPUs (AMD EPYC).", "r²SCAN+U single point (10 atoms, 128 k-points, spin-polarised): 6 s on 4 vCPUs (AMD EPYC).", "r²SCAN+U single point, 2 runs (79 atoms, 16 k-points, spin-polarised): 72 to 78 s each on 16 vCPUs (AMD EPYC).", "Together these used 6.1 vCPU-hours.", "Its runs, timed or not, include those on the perfect crystal, but not any shared ones behind its element's energy."]}}